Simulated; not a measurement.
{"formula": "YSc2Cu2Ga2", "space_group": "R-3m", "property": "relaxed structure and formation energy", "method": {"name": "r²SCAN", "program": "dft", "known_error": "On alloys and other crystals with few anions or none in our tests, it missed measured formation enthalpies by 0.05 eV per atom and volumes by 1.5% on average. Its competing phases and elements may have used any of our builds. Put on one zero, their energies agreed within 0.13 meV per atom in nine of ten, but about one magnetic run in fifty ended in another state."}, "notes": ["A learned potential took the relaxation's first steps, and DFT finished it. No distortion of lower symmetry was looked for, except any that an order of spins or orbitals brings, so the crystal may be unstable against one.", "The hull is built from a list of measured and predicted phases of these elements, in the same method. Most of those were relaxed by a learned potential and then loosely by DFT, which in a few left the potential's cell as it was.", "In our tests the cohesive energies of 22 transition metals missed by 0.4 eV per atom on average, and a compound carries its elements' errors in proportion.", "The states at the Fermi level are averaged over about 0.1 eV.", "Our list of phases has no other structure of this formula, so none was compared."], "values": {"formation_energy_eV_per_atom": -0.473, "energy_above_hull_meV_per_atom": 71, "cohesive_energy_eV_per_atom": 4.14, "band_gap_eV": 0.0, "states_at_fermi_level_per_eV_per_atom": 0.3, "unenhanced_sommerfeld_coefficient_mJ_per_K2_per_mol_of_atoms": 0.7, "density_g_per_cm3": 5.53, "volume_Å3_per_atom": 19.12, "magnetic_order": "none", "dimensions_of_bonding": 3, "is_polar": false, "nearest_neighbours_Å": {"Cu–Ga": 2.47, "Sc–Ga": 2.77, "Y–Cu": 3.16}, "neighbours": {"Y": "6 Cu at 3.16 Å, 6 Ga at 3.18 Å and 2 Sc at 3.26 Å", "Sc": "4 Ga (3 at 2.77 and 1 at 3.19 Å), 3 Cu at 2.78 Å, 3 Sc at 3.14 Å and 1 Y at 3.26 Å", "Cu": "3 Ga at 2.47 Å, 3 Sc at 2.78 Å and 3 Y at 3.16 Å", "Ga": "3 Cu at 2.47 Å, 4 Sc (3 at 2.77 and 1 at 3.19 Å) and 3 Y at 3.18 Å"}, "lowest_mixture_of_other_formulas": [{"formula": "Y2Sc3Ga4", "space_group": "P2_1/c", "share_of_atoms": 0.429, "formation_energy_eV_per_atom": -0.721, "structure_is_from": "Alexandria"}, {"formula": "ScCu2", "space_group": "I4/mmm", "share_of_atoms": 0.286, "formation_energy_eV_per_atom": -0.245, "structure_is_from": "the Materials Project"}, {"formula": "YScCu2Ga2", "space_group": "P-3m1", "share_of_atoms": 0.286, "formation_energy_eV_per_atom": -0.58, "structure_is_from": "Alexandria"}], "energy_above_that_mixture_meV_per_atom": 71}, "structure": {"cell": {"a": 4.276, "c": 25.361}, "sites": [["Y", "3a", 0, 0, 0], ["Sc", "6c", 0, 0, 0.1286], ["Cu", "6c", 0, 0, 0.4113], ["Ga", "6c", 0, 0, 0.2542]], "relaxed_in": "r²SCAN", "before_relaxation": {"source": "a calculated one from the Alexandria database", "space_group": "R-3m", "cell": {"a": 4.312, "c": 25.44}, "sites": [["Y", "3a", 0, 0, 0], ["Sc", "6c", 0, 0, 0.1286], ["Cu", "6c", 0, 0, 0.4103], ["Ga", "6c", 0, 0, 0.2545]]}}, "notes_on_the_results": {"notes": ["The formation energy is relative to hcp Y (ferromagnetic in r²SCAN, unlike the real metal; the moments lower that metal by about 40 meV per Y atom), hcp Sc (ferromagnetic in r²SCAN, unlike the real metal; the moments lower that metal by about 40 meV per Sc atom), fcc Cu and α-Ga.", "No lower state came from starting with parallel or opposed spins."]}, "run_times": {"relaxation_and_ground_state": ["The learned potential PET-MAD, first guess at the structure, which DFT may not use (7 atoms): 15 s on 4 vCPUs (AMD EPYC).", "r²SCAN single point, 9 runs: from 4 s (7 atoms, 256 k-points, light settings) to 23 s (14 atoms, 128 k-points, spin-polarised, light settings) on 4 vCPUs (AMD EPYC), summing to 1.8 min.", "r²SCAN single point, 2 runs (14 atoms, 128 k-points, spin-polarised, light settings): 13 to 15 s each on 16 vCPUs.", "r²SCAN relaxation (7 atoms, 338 k-points, 4 steps): 12 s on 4 vCPUs (AMD EPYC).", "r²SCAN single point with band energies (7 atoms, 392 k-points, bands at 180 k-points): 18 s on 4 vCPUs (AMD EPYC).", "Together these used 18 vCPU-minutes."]}}